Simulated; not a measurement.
{"formula": "ScHf3Ru4", "space_group": "Pmmm", "property": "optical response and colour of a metal", "method": {"name": "r²SCAN", "program": "dft", "known_error": "In our tests on 21 metals, its reflectance near 633 nm missed the measured one by 4 percentage points in the median, but by 19 to 28 in copper, TiN and AuAl₂, and in an earlier test by 38 in VN."}, "notes": ["The spectrum is that of independent particles, without local fields or spin–orbit coupling. The free electrons' damping isn't calculated, but taken as 0.1 eV. The transitions between bands are smeared by 0.1 eV, and their lifetimes, which would smooth peaks and dips, are left out.", "A reflectance is a flat surface's at normal incidence, and the colour is that of its mirror reflection in daylight. They and ε are means over polarisations. The film is free-standing and has that mean ε, and the sunlight is AM1.5G. The sphere is far smaller than the wavelength, and a value for a range is a mean over photon energy. The dip is the lowest clear local minimum from 390 to 750 nm, and its place is only rough.", "The lowest plasmon is taken as the first energy at which ε₁ rises through zero with an ε₂ under 2, or under 5 if that zero is sharp. The strongest peak of energy loss can lie far higher. Over 8 eV ε₁ often grazes zero, so the plasmon can be many eV wide, and another zero could have counted. Its energy hasn't been tested against measurement."], "values": {"unscreened_plasma_energy_of_free_electrons_eV": 5.02, "least_unscreened_plasma_energy_over_polarisations_eV": 4.78, "polarisation_of_plasmon_and_onset": "none, as they are those of the mean ε", "lowest_plasmon_eV": 12.62, "interband_onset_eV": null, "reflectance_percent": {"450 nm": 44, "550 nm": 49, "633 nm": 54, "650 nm": 54}, "permittivity_at_633_nm": {"ε1": 4.9, "ε2": 24}, "dip_in_reflectance": {"wavelength_nm": 460, "reflectance_percent": 44}, "interband_ε2": {"0.5 eV": 16, "0.75 eV": 11, "1 eV": 6.8, "1.25 eV": 12, "1.5 eV": 22, "2 eV": 23, "3 eV": 16, "5 eV": 15}, "colour_CIELAB": {"L*": 76, "a*": 3, "b*": 5, "C*": 6}, "sunlight_absorbed_by_an_opaque_piece_percent": 48, "daylight_through_a_10_nm_film_percent": 23, "width_of_hyperbolic_range_eV": 0.0, "absorption_of_a_small_sphere_in_water_um2_per_um3": {"400 to 700 nm": 11, "700 to 1350 nm": 5.0}, "mean_interband_ε2_from_800_to_2500_nm": 13}, "structure": {"cell": {"a": 3.224, "b": 4.556, "c": 9.103}, "sites": [["Sc", "1a", 0, 0, 0], ["Hf", "1c", 0, 0, 0.5], ["Hf", "2r", 0, 0.5, 0.2464], ["Ru", "1f", 0.5, 0.5, 0], ["Ru", "1h", 0.5, 0.5, 0.5], ["Ru", "2s", 0.5, 0, 0.2538]], "relaxed_in": "r²SCAN", "starting_structure": "a calculated one from the Alexandria database"}, "ground_state": {"method": "r²SCAN", "program": "dft", "energy_above_hull_meV_per_atom": 0, "magnetic_order": "none"}, "notes_on_the_results": {"notes": ["The free electrons' plasma energy is 5.02 eV (5.2 along a, 5.1 along b and 4.8 along c). The mean ε₁ first rises through zero at 0.99 eV, but with an ε₂ of 9.3 that is too damped to count as a plasmon. The lowest zero that is sharp, or has little loss, is the plasmon at 12.62 eV.", "Up to 8 eV, the mean ε₂ of the transitions between bands has local peaks of 28 at 1.7 eV, 22 at 4.0 eV and 12 at 6.1 eV. It is already over 1 at 0.3 eV, the lowest energy that is looked at, so no onset is given. A clear window, in which it stays under 1 just above the plasmon, is looked for only where the plasmon lies under 5 eV.", "At 633 nm, depending on the polarisation, it reflects 52% along a, 55% along b and 55% along c, a contrast of 3 points.", "Between 0.5 and 5 eV, a small sphere of it in water absorbs with its most prominent peak at 0.96 eV, where its cross-section for each volume is 11 μm² per μm³ and ε is −3.1 + 9.2i for the polarisation that absorbs most. By 5 eV that cross-section has risen further, to 36. The sphere's plasmon needs ε₁ near −3.5 and a small ε₂."]}, "run_times": {"this_property": ["r²SCAN single point with independent-particle optics (8 atoms, 440 k-points, 220-point k-mesh for the optics, 158 bands, k·p interpolation between the k-points): 3.4 min on 4 vCPUs (AMD EPYC)."]}}